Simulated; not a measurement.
{"formula": "Ti3SnO8", "space_group": "P2", "property": "Mössbauer parameters", "of": {"nucleus": "119Sn"}, "method": {"name": "r²SCAN", "program": "dft", "known_error": "In our tests its isomer shifts missed 27 measured ones by 0.12 mm/s on average, and its splittings were typically a quarter off, and too large for tin(II)."}, "notes": ["The parameters are for atoms at rest. Velocities are for the γ ray of 23.87 keV. The splitting has the sign of eQVzz, for the excited level's tabulated quadrupole moment Q of −132 mb (Stone, IAEA, INDC(NDS)-0833, 2021).", "The isomer shift is against CaSnO₃ or SnO₂, from the density at the nucleus by a straight line that is fitted to the measured shifts of 27 sites. How well it ranks similar crystals hasn't been tested.", "Spin–orbit coupling is left out, which can move the gradients at and beside Sn. In our tests it moved some heavy elements' by next to nothing, and Bi's in Bi₂Se₃ by over half.", "The remaining notes are on the crystal's structure and ground state.", "The gap in r²SCAN is typically 20 to 30% too narrow, by our tests."], "values": {"sites": {"Sn": {"isomer_shift_mm_per_s": 0.08, "quadrupole_splitting_mm_per_s": -0.35, "Vzz_1e21_V_per_m2": 3.91, "asymmetry": 0.71, "Vzz_axis": "along b"}}}, "structure": {"cell": {"a": 4.599, "b": 5.589, "c": 4.97, "beta": 90.49}, "sites": [["Ti", "1a", 0, 0, 0], ["Ti", "1b", 0, 0.658, 0.5], ["Ti", "1c", 0.5, 0.5131, 0], ["Sn", "1d", 0.5, 0.1578, 0.5], ["O", "2e", 0.2188, 0.9296, 0.6772], ["O", "2e", 0.2324, 0.7054, 0.175], ["O", "2e", 0.2651, 0.2091, 0.155], ["O", "2e", 0.2694, 0.4453, 0.6739]], "relaxed_in": "r²SCAN", "starting_structure": "a calculated one from the Alexandria database"}, "ground_state": {"method": "r²SCAN", "program": "dft", "energy_above_hull_meV_per_atom": 23, "magnetic_order": "none"}, "notes_on_the_results": {"notes": ["By Löwdin's projections, Sn's valence shell holds 0.80 s and 1.46 p electrons, of which the p orbital along the axis of Vzz holds 0.48 electrons, and the two across it 0.49 each on average. These counts move charge from anions to cations, so they compare only between sites with like neighbours, and to about 0.03 electron. In our tests an imbalance of under 0.2 electron followed the gradient poorly. In a few test crystals an s electron was worth about +3.6 mm/s of shift, and a p electron −0.4."]}, "run_times": {"this_property": ["r²SCAN single point with electric field gradients (12 atoms, 300 k-points): 25 s on 4 vCPUs (AMD EPYC).", "r²SCAN single point (12 atoms, 300 k-points): 22 s on 4 vCPUs (AMD EPYC).", "Together these used 3.1 vCPU-minutes."]}}